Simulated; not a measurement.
{"formula": "La4As3S", "space_group": "P2/c", "property": "relaxed structure and formation energy", "method": {"name": "r²SCAN+rVV10", "program": "dft"}, "notes": ["A learned potential took the relaxation's first steps, and DFT finished it. No distortion of lower symmetry was looked for, except any that an order of spins or orbitals brings, so the crystal may be unstable against one.", "The hull is built from a list of measured and predicted phases of these elements, in the same method. Most of those were relaxed by a learned potential and then loosely by DFT, which in a few left the potential's cell as it was.", "The states at the Fermi level are averaged over about 0.1 eV.", "A label such as La1 counts that element's sites, in the structure's order.", "The formation energy is relative to double hcp La, grey As and orthorhombic S₈."], "caution": "Some of these results are doubtful; see the notes after them.", "values": {"formation_energy_eV_per_atom": -2.021, "energy_above_hull_meV_per_atom": 2, "cohesive_energy_eV_per_atom": 5.67, "band_gap_eV": 0.0, "states_at_fermi_level_per_eV_per_atom": 0.27, "unenhanced_sommerfeld_coefficient_mJ_per_K2_per_mol_of_atoms": 0.63, "density_g_per_cm3": 5.94, "volume_Å3_per_atom": 28.4, "magnetic_order": "none", "dimensions_of_bonding": 3, "is_polar": false, "nearest_neighbours_Å": {"La–As": 3.04, "La–S": 3.04}, "neighbours": {"La1": "5 As (2 at 3.05 and 3 at 3.06 Å) and 1 S at 3.06 Å [LaAs₅S octahedron]", "La2": "4 As (3 at 3.04 and 1 at 3.05 Å) and 2 S at 3.04 and 3.05 Å [LaAs₄S₂ octahedron]", "As1": "6 La (2 at 3.04, 2 at 3.05 and 2 at 3.06 Å)", "As2": "6 La (2 at 3.04, 2 at 3.05 and 2 at 3.06 Å)", "As3": "6 La (2 at 3.04, 2 at 3.05 and 2 at 3.06 Å)", "S": "6 La (2 at 3.04, 2 at 3.05 and 2 at 3.06 Å)"}, "lowest_mixture_of_other_formulas": [{"formula": "La3As2S", "space_group": "Immm", "share_of_atoms": 0.5, "formation_energy_eV_per_atom": -2.078, "structure_is_from": "Alexandria"}, {"formula": "La6As5S", "space_group": "C2/m", "share_of_atoms": 0.5, "formation_energy_eV_per_atom": -1.968, "structure_is_from": "Alexandria"}], "energy_above_that_mixture_meV_per_atom": 2}, "structure": {"cell": {"a": 7.47, "b": 8.632, "c": 7.473, "beta": 109.45}, "sites": [["La", "4g", 0.2499, 0.1248, 0.0004], ["La", "4g", 0.2498, 0.3749, 0.4996], ["As", "2e", 0, 0.1268, 0.25], ["As", "2e", 0, 0.6235, 0.25], ["As", "2f", 0.5, 0.8729, 0.25], ["S", "2f", 0.5, 0.3767, 0.25]], "relaxed_in": "r²SCAN+rVV10", "before_relaxation": {"source": "a guess, made by putting other elements into a known structure and scaling its cell", "space_group": "P2/c", "cell": {"a": 7.523, "b": 8.707, "c": 7.526, "beta": 109.5}, "sites": [["La", "4g", 0.2546, 0.1311, 0.0069], ["La", "4g", 0.2612, 0.3813, 0.4982], ["As", "2e", 0, 0.1264, 0.25], ["As", "2e", 0, 0.6241, 0.25], ["As", "2f", 0.5, 0.8729, 0.25], ["S", "2f", 0.5, 0.3784, 0.25]]}}, "notes_on_the_results": {"notes": ["Through its 5 As and 1 S, La1 shares edges with 12 La, and corners with 6 La (La–As/S–La 179 to 180°). Through its 4 As and 2 S, La2 shares edges with 12 La, and corners with 6 La (La–S/As–La 179 to 180°).", "Another structure of this formula, one from Alexandria in space group Cmmm, lies 1 meV per atom above the crystal, which counts as a tie, and has nearly the same volume.", "No lower state came from starting with parallel spins.", "Its electrons could fill whole bands, but these overlap the next by at least 1.51 eV."], "on_the_method": {"known_error": "On compounds with a large volume per atom in our tests, it missed measured formation enthalpies by 0.06 eV per atom and volumes by 1.7% on average. Its competing phases and elements may have used any of our builds. Put on one zero, their energies agreed within 0.13 meV per atom in nine of ten, but about one magnetic run in fifty ended in another state."}}, "run_times": {"relaxation_and_ground_state": ["The learned potential PET-MAD, first guess at the structure, which DFT may not use (16 atoms): 8 s on 4 vCPUs (Intel Xeon).", "r²SCAN+rVV10 single point, 5 runs (16 atoms): from 8 s (72 k-points, light settings) to 25 s (192 k-points) on 16 vCPUs (Intel Xeon), summing to 81 s.", "r²SCAN+rVV10 relaxation (16 atoms, 90 k-points, 4 steps): 27 s on 16 vCPUs (Intel Xeon).", "r²SCAN+rVV10 single point with band energies (16 atoms, 120 k-points, bands at 174 k-points): 50 s on 16 vCPUs (Intel Xeon).", "Together these used 43 vCPU-minutes."]}}